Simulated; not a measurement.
{"series": "Crystals in Pmmn with 2+4 Cu and 2 X in the primitive cell: Hall coefficients", "what_changes": "the element X, and at times its site or the structure's type", "about": "These values are gathered from the members' own records, and the series may have further members that aren't given here. A pair of members is compared in the methods that have both. The methods disagree on it if two put it in opposite orders, each by more than any stated margin, and it's otherwise too close to tell if one is within that margin. Signs are counted likewise. A percentage is null where the mean size is within the margin. Agreement between methods doesn't show that they're right.", "quantities": [{"quantity": "the mean weak-field Hall coefficient at 295 K, for equal mean free paths, in 1e-10 m³/C", "methods_and_checks": ["Plane-wave PAW DFT, on perfect crystals at zero pressure, some of which may really be disordered, or stable only at another pressure or temperature. The main method is r²SCAN. Every method takes the main one's 0 K lattice. The transport is semiclassical, and the scattering isn't calculated: all states are assumed to have equal paths. The mean is a third of the Hall tensor's trace, and is negative for electrons. Our Hall coefficients missed their lab check, which was fixed beforehand for equal paths. In 15 nonmagnetic compounds at room temperature, two of them silicides and none an aluminide, the main method's differed from the measured ones by a median 59%, with one sign wrong, and 5 of 14 elements' signs were wrong too. For equal times the compounds' differed by 57%, with no sign wrong. With the phonons' own scattering they differed by 39%, with no sign wrong, in the 14 that gave a value. Most of the measurements are of films or were read off figures, and three doubtful ones were left out. Other studies of three of our worst misses, which we looked for only afterwards, differ from those used by up to tenfold and lie nearer to ours, so these figures may overstate our errors up to twofold."], "members": [{"member": "Cu3Al (Pmmn)", "note": "In HSE06 the program warned of a possible lower state, with a gap or unpaired spins, though true metals can get that warning too. None was searched for.", "r²SCAN": 0.478, "PBEsol": 0.481, "LAK": 0.519, "HSE06": 0.445}, {"member": "TiCu3 (Pmmn)", "note": "In HSE06 the program warned of a possible lower state, with a gap or unpaired spins, though true metals can get that warning too. None was searched for. The mean Hall coefficient's sign depends on the scattering: r²SCAN's for equal paths is the opposite of that for equal times and the phonons' own scattering in r²SCAN, and so may be wrong. In r²SCAN its ρλ differs 2.2-fold between directions, so a polycrystal's Hall coefficient can lie far from this mean.", "r²SCAN": 0.667, "PBEsol": 0.584, "LAK": 1.03, "HSE06": 0.783}, {"member": "Cu3Ge (Pmmn)", "note": "In HSE06 the program warned of a possible lower state, with a gap or unpaired spins, though true metals can get that warning too. None was searched for.", "r²SCAN": 1.31, "PBEsol": 1.28, "LAK": 1.36, "HSE06": 1.09, "r²SCAN with spin–orbit coupling": 1.32}, {"member": "Cu3Sn (Pmmn)", "note": "In HSE06 the program warned of a possible lower state, with a gap or unpaired spins, though true metals can get that warning too. None was searched for.", "r²SCAN": 1.27, "PBEsol": 1.29, "LAK": 1.19, "HSE06": 1.24, "r²SCAN with spin–orbit coupling": 1.27}], "agreement": {"margin": 0.05, "all methods": {"on_each_member's_sign": {"agree": 4, "disagree": 0}, "on_each_pair's_order": {"agree": 5, "disagree": 1}}, "PBEsol against r²SCAN": {"on_each_member's_sign": {"agree": 4, "disagree": 0}, "on_each_pair's_order": {"agree": 5, "disagree": 0, "too_close_to_tell": 1}, "mean_difference": -0.0225, "mean_absolute_difference_as_percent_of_the_mean_size": 3.7, "mean_absolute_difference_in_changes_between_members_as_percent_of_their_mean_size": 11.0}, "LAK against r²SCAN": {"on_each_member's_sign": {"agree": 4, "disagree": 0}, "on_each_pair's_order": {"agree": 5, "disagree": 0, "too_close_to_tell": 1}, "mean_difference": 0.0935, "mean_absolute_difference_as_percent_of_the_mean_size": 14.3, "mean_absolute_difference_in_changes_between_members_as_percent_of_their_mean_size": 43.2}, "HSE06 against r²SCAN": {"on_each_member's_sign": {"agree": 4, "disagree": 0}, "on_each_pair's_order": {"agree": 5, "disagree": 0, "too_close_to_tell": 1}, "mean_difference": -0.0417, "mean_absolute_difference_as_percent_of_the_mean_size": 10.7, "mean_absolute_difference_in_changes_between_members_as_percent_of_their_mean_size": 32.6}, "r²SCAN with spin–orbit coupling against r²SCAN": {"on_each_member's_sign": {"agree": 2, "disagree": 0}, "on_each_pair's_order": {"agree": 0, "disagree": 0, "too_close_to_tell": 1}, "mean_difference": 0.005, "mean_absolute_difference_as_percent_of_the_mean_size": 0.4, "mean_absolute_difference_in_changes_between_members_as_percent_of_their_mean_size": null}}}, {"quantity": "the mean weak-field Hall coefficient at 295 K, for equal relaxation times, in 1e-10 m³/C", "methods_and_checks": ["Plane-wave PAW DFT, on perfect crystals at zero pressure, some of which may really be disordered, or stable only at another pressure or temperature. The main method is r²SCAN. Every method takes the main one's 0 K lattice. The transport is semiclassical, and the scattering isn't calculated: all states are assumed to have equal times. The mean is a third of the Hall tensor's trace, and is negative for electrons. Our Hall coefficients missed their lab check, which was fixed beforehand for equal paths. In 15 nonmagnetic compounds at room temperature, two of them silicides and none an aluminide, the main method's differed from the measured ones by a median 59%, with one sign wrong, and 5 of 14 elements' signs were wrong too. For equal times the compounds' differed by 57%, with no sign wrong. With the phonons' own scattering they differed by 39%, with no sign wrong, in the 14 that gave a value. Most of the measurements are of films or were read off figures, and three doubtful ones were left out. Other studies of three of our worst misses, which we looked for only afterwards, differ from those used by up to tenfold and lie nearer to ours, so these figures may overstate our errors up to twofold."], "members": [{"member": "Cu3Al (Pmmn)", "note": "In HSE06 the program warned of a possible lower state, with a gap or unpaired spins, though true metals can get that warning too. None was searched for.", "r²SCAN": 0.573, "PBEsol": 0.531, "LAK": 0.635, "HSE06": 0.481}, {"member": "TiCu3 (Pmmn)", "note": "In HSE06 the program warned of a possible lower state, with a gap or unpaired spins, though true metals can get that warning too. None was searched for. The mean Hall coefficient's sign depends on the scattering: r²SCAN's for equal paths is the opposite of that for equal times and the phonons' own scattering in r²SCAN, and so may be wrong. In r²SCAN its ρλ differs 2.2-fold between directions, so a polycrystal's Hall coefficient can lie far from this mean.", "r²SCAN": -0.727, "PBEsol": -0.876, "LAK": -0.116, "HSE06": -0.575}, {"member": "Cu3Ge (Pmmn)", "note": "In HSE06 the program warned of a possible lower state, with a gap or unpaired spins, though true metals can get that warning too. None was searched for.", "r²SCAN": 0.959, "PBEsol": 0.943, "LAK": 1.01, "HSE06": 0.738, "r²SCAN with spin–orbit coupling": 0.983}, {"member": "Cu3Sn (Pmmn)", "note": "In HSE06 the program warned of a possible lower state, with a gap or unpaired spins, though true metals can get that warning too. None was searched for.", "r²SCAN": 0.618, "PBEsol": 0.633, "LAK": 0.622, "HSE06": 0.777, "r²SCAN with spin–orbit coupling": 0.643}], "agreement": {"margin": 0.05, "all methods": {"on_each_member's_sign": {"agree": 4, "disagree": 0}, "on_each_pair's_order": {"agree": 4, "disagree": 0, "too_close_to_tell": 2}}, "PBEsol against r²SCAN": {"on_each_member's_sign": {"agree": 4, "disagree": 0}, "on_each_pair's_order": {"agree": 5, "disagree": 0, "too_close_to_tell": 1}, "mean_difference": -0.048, "mean_absolute_difference_as_percent_of_the_mean_size": 7.7, "mean_absolute_difference_in_changes_between_members_as_percent_of_their_mean_size": 10.2}, "LAK against r²SCAN": {"on_each_member's_sign": {"agree": 4, "disagree": 0}, "on_each_pair's_order": {"agree": 5, "disagree": 0, "too_close_to_tell": 1}, "mean_difference": 0.182, "mean_absolute_difference_as_percent_of_the_mean_size": 25.3, "mean_absolute_difference_in_changes_between_members_as_percent_of_their_mean_size": 35.9}, "HSE06 against r²SCAN": {"on_each_member's_sign": {"agree": 4, "disagree": 0}, "on_each_pair's_order": {"agree": 4, "disagree": 0, "too_close_to_tell": 2}, "mean_difference": -0.0005, "mean_absolute_difference_as_percent_of_the_mean_size": 21.7, "mean_absolute_difference_in_changes_between_members_as_percent_of_their_mean_size": 27.1}, "r²SCAN with spin–orbit coupling against r²SCAN": {"on_each_member's_sign": {"agree": 2, "disagree": 0}, "on_each_pair's_order": {"agree": 1, "disagree": 0}, "mean_difference": 0.0245, "mean_absolute_difference_as_percent_of_the_mean_size": 3.1, "mean_absolute_difference_in_changes_between_members_as_percent_of_their_mean_size": 0.3}}}, {"quantity": "the mean weak-field Hall coefficient at 295 K, for the phonons' own scattering, in 1e-10 m³/C", "methods_and_checks": ["Plane-wave PAW DFT, on perfect crystals at zero pressure, some of which may really be disordered, or stable only at another pressure or temperature. The main method is r²SCAN. The linearised Boltzmann equation was solved at 295 K, at each functional's own 0 K lattice and without spin–orbit coupling, with harmonic phonons and their couplings from density-functional perturbation theory. It leaves out thermal expansion, anharmonicity, defects and all other scattering. The mean is a third of the Hall tensor's trace, and is negative for electrons. Our Hall coefficients missed their lab check, which was fixed beforehand for equal paths. In 15 nonmagnetic compounds at room temperature, two of them silicides and none an aluminide, the main method's differed from the measured ones by a median 59%, with one sign wrong, and 5 of 14 elements' signs were wrong too. For equal times the compounds' differed by 57%, with no sign wrong. With the phonons' own scattering they differed by 39%, with no sign wrong, in the 14 that gave a value. Most of the measurements are of films or were read off figures, and three doubtful ones were left out. Other studies of three of our worst misses, which we looked for only afterwards, differ from those used by up to tenfold and lie nearer to ours, so these figures may overstate our errors up to twofold."], "members": [{"member": "Cu3Al (Pmmn)", "note": "In HSE06 the program warned of a possible lower state, with a gap or unpaired spins, though true metals can get that warning too. None was searched for.", "r²SCAN": 0.643}, {"member": "TiCu3 (Pmmn)", "note": "In HSE06 the program warned of a possible lower state, with a gap or unpaired spins, though true metals can get that warning too. None was searched for. In r²SCAN its ρλ differs 2.2-fold between directions, so a polycrystal's Hall coefficient can lie far from this mean. In r²SCAN the program puts the Hall tensor's numerical error at over 5%.", "r²SCAN": -0.542}, {"member": "Cu3Ge (Pmmn)", "note": "In HSE06 the program warned of a possible lower state, with a gap or unpaired spins, though true metals can get that warning too. None was searched for.", "r²SCAN": 1.02}, {"member": "Cu3Sn (Pmmn)", "note": "In HSE06 the program warned of a possible lower state, with a gap or unpaired spins, though true metals can get that warning too. None was searched for.", "r²SCAN": 0.65}]}, {"quantity": "the transverse magnetoresistance at 295 K, in 10 T and for a path of 10 nm, in %", "methods_and_checks": ["Plane-wave PAW DFT, on perfect crystals at zero pressure, some of which may really be disordered, or stable only at another pressure or temperature. The main method is r²SCAN. Every method takes the main one's 0 K lattice. The transport is semiclassical, and the scattering isn't calculated: all states are assumed to have equal paths. It's a mean over three axes at right angles, and has no lab check."], "members": [{"member": "Cu3Al (Pmmn)", "note": "In HSE06 the program warned of a possible lower state, with a gap or unpaired spins, though true metals can get that warning too. None was searched for.", "r²SCAN": 1.8, "PBEsol": 1.9, "LAK": 1.8, "HSE06": 1.9}, {"member": "TiCu3 (Pmmn)", "note": "In HSE06 the program warned of a possible lower state, with a gap or unpaired spins, though true metals can get that warning too. None was searched for.", "r²SCAN": 1.6, "PBEsol": 1.7, "LAK": 1.3, "HSE06": 1.9}, {"member": "Cu3Ge (Pmmn)", "note": "In HSE06 the program warned of a possible lower state, with a gap or unpaired spins, though true metals can get that warning too. None was searched for.", "r²SCAN": 2.3, "PBEsol": 2.3, "LAK": 2.3, "HSE06": 2.3, "r²SCAN with spin–orbit coupling": 2.6}, {"member": "Cu3Sn (Pmmn)", "note": "In HSE06 the program warned of a possible lower state, with a gap or unpaired spins, though true metals can get that warning too. None was searched for.", "r²SCAN": 2.5, "PBEsol": 2.5, "LAK": 2.5, "HSE06": 2.4, "r²SCAN with spin–orbit coupling": 2.8}], "agreement": {"margin": 0.01, "all methods": {"on_each_member's_sign": {"agree": 4, "disagree": 0}, "on_each_pair's_order": {"agree": 5, "disagree": 0, "too_close_to_tell": 1}}, "PBEsol against r²SCAN": {"on_each_member's_sign": {"agree": 4, "disagree": 0}, "on_each_pair's_order": {"agree": 6, "disagree": 0}, "mean_difference": 0.05, "mean_absolute_difference_as_percent_of_the_mean_size": 2.4, "mean_absolute_difference_in_changes_between_members_as_percent_of_their_mean_size": 12.5}, "LAK against r²SCAN": {"on_each_member's_sign": {"agree": 4, "disagree": 0}, "on_each_pair's_order": {"agree": 6, "disagree": 0}, "mean_difference": -0.075, "mean_absolute_difference_as_percent_of_the_mean_size": 3.7, "mean_absolute_difference_in_changes_between_members_as_percent_of_their_mean_size": 28.1}, "HSE06 against r²SCAN": {"on_each_member's_sign": {"agree": 4, "disagree": 0}, "on_each_pair's_order": {"agree": 5, "disagree": 0, "too_close_to_tell": 1}, "mean_difference": 0.075, "mean_absolute_difference_as_percent_of_the_mean_size": 6.1, "mean_absolute_difference_in_changes_between_members_as_percent_of_their_mean_size": 40.6}, "r²SCAN with spin–orbit coupling against r²SCAN": {"on_each_member's_sign": {"agree": 2, "disagree": 0}, "on_each_pair's_order": {"agree": 1, "disagree": 0}, "mean_difference": 0.3, "mean_absolute_difference_as_percent_of_the_mean_size": 12.5, "mean_absolute_difference_in_changes_between_members_as_percent_of_their_mean_size": 0.0}}}]}